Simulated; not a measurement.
{"formula": "BiSb7Te12", "space_group": "C2/m", "property": "Seebeck coefficient against doping and temperature", "of": {"carriers": "holes"}, "method": {"name": "Boltzmann equation at a constant relaxation time, on r²SCAN's bands with spin–orbit coupling and without rVV10", "program": "The DFT code and BoltzTraP2 26.3.1", "known_error": "In our tests on six undoped semimetals at 300 K, it had the wrong sign in four, and missed the measured coefficients by 9 to 177 μV/K. In later tests with the DFT code on ScAs and WSi₂, whose bands overlap by over 1 eV, it had the right signs, and missed their small coefficients by up to 7 μV/K. In our tests on 18 doped crystals with gaps under 1 eV in r²SCAN, it missed 76 measured coefficients by 24 μV/K in the median, and nine in ten by under 100."}, "notes": ["BoltzTraP2 interpolated the bands from 611 k-points that symmetry leaves distinct, and misses further points near the edges by about 3 meV.", "Each mass is that of one parabolic band with as many holes and the same conductivity or Seebeck coefficient. Those are of the holes alone, and count the undoped crystal's own among them.", "The values without an axis are for grains of all orientations side by side. In so low a symmetry the axes are the conductivity's principal ones, which are found anew at each doping and temperature.", "While one sign of carrier conducts, the coefficient depends on how the relaxation time changes with energy, and not on its length. The second set of values has scattering in proportion to the density of states, which in doped crystals missed measurements by more, nearly always falling short, and sometimes had the wrong sign.", "The highest power factor is sought among the dopings of 10¹⁷ to 10²¹ per cm³ that give the coefficient the carriers' own sign, and leave the Fermi level within 0.5 eV of the gap.", "Doping only moves the Fermi level in the static crystal's bands, which is crude at 10²¹ per cm³. Phonon drag and polarons are left out, and whether the crystal can be so doped or so heated isn't calculated.", "The remaining notes are on the crystal's structure and ground state.", "The ground state's band edges weren't searched for again with spin–orbit coupling, so its gap with that may be too wide. The ground state's two gaps alone don't show whether spin–orbit coupling has inverted the bands.", "Without spin–orbit coupling, the gap in r²SCAN+rVV10 of a compound of Pb, Bi or Po can be far wider than the real one, as it is in PbTe and Bi₂Te₃.", "With spin–orbit coupling a gap in r²SCAN+rVV10 is usually too narrow, unless the bands are inverted, so it needn't be nearer the real one than the gap without."], "caution": "Some of these results are doubtful; see the notes after them.", "values": {"net_doping_per_cm3": [1e+18, 1e+19, 1e+20, 1e+21], "seebeck_coefficient_microvolt_per_K": {"300 K": [275, 288, 116, 23], "600 K": [65, 165, 179, 47], "900 K": [49, 77, 180, 73]}, "seebeck_coefficient_with_scattering_by_density_of_states_microvolt_per_K": {"300 K": [-33, 184, 72, -15], "600 K": [-84, -30, 105, -11], "900 K": [-62, -53, 47, 5]}, "seebeck_coefficient_by_axis_microvolt_per_K": {"best conducting": {"300 K": [254, 284, 114, 22], "600 K": [35, 140, 174, 45], "900 K": [25, 51, 168, 71]}, "second": {"300 K": [249, 284, 115, 22], "600 K": [36, 141, 177, 45], "900 K": [26, 53, 170, 71]}, "third": {"300 K": [399, 303, 124, 26], "600 K": [252, 287, 193, 52], "900 K": [192, 209, 220, 80]}}, "conductivity_over_relaxation_time_1e18_per_ohm_m_s": {"300 K": [0.29, 1.7, 15, 64], "600 K": [2.4, 2.7, 12, 60], "900 K": [6.0, 6.1, 11, 53]}, "conductivity_over_relaxation_time_by_axis_1e18_per_ohm_m_s": {"best conducting": {"300 K": [0.37, 2.2, 18, 73], "600 K": [3.1, 3.4, 14, 68], "900 K": [7.7, 7.8, 13, 61]}, "second": {"300 K": [0.36, 2.1, 18, 72], "600 K": [3.0, 3.3, 14, 68], "900 K": [7.6, 7.6, 13, 61]}, "third": {"300 K": [0.14, 0.99, 9.2, 47], "600 K": [0.97, 1.4, 7.7, 44], "900 K": [2.6, 2.8, 6.8, 39]}}, "undoped_seebeck_coefficient_microvolt_per_K": {"300 K": 55, "600 K": 52, "900 K": 46}, "undoped_seebeck_coefficient_with_scattering_by_density_of_states_microvolt_per_K": {"300 K": -169, "600 K": -88, "900 K": -63}, "undoped_seebeck_coefficient_by_axis_microvolt_per_K": {"best conducting": {"300 K": 24, "600 K": 22, "900 K": 22}, "second": {"300 K": 19, "600 K": 22, "900 K": 23}, "third": {"300 K": 287, "600 K": 244, "900 K": 190}}, "undoped_conductivity_over_relaxation_time_1e18_per_ohm_m_s": {"300 K": 0.23, "600 K": 2.3, "900 K": 6.0}, "undoped_conductivity_over_relaxation_time_by_axis_1e18_per_ohm_m_s": {"best conducting": {"300 K": 0.31, "600 K": 3.1, "900 K": 7.7}, "second": {"300 K": 0.3, "600 K": 3.0, "900 K": 7.6}, "third": {"300 K": 0.087, "600 K": 0.93, "900 K": 2.6}}, "undoped_carriers_of_each_sign_per_cm3": {"300 K": 6.4e+17, "600 K": 8.9e+18, "900 K": 3.1e+19}, "fermi_level_below_the_valence_band_top_eV": {"300 K": [-0.06, -0.01, 0.08, 0.29], "600 K": [-0.1, -0.07, 0.04, 0.27], "900 K": [-0.12, -0.1, -0.01, 0.24]}, "conductivity_mass_in_electron_masses": {"300 K": [0.16, 0.16, 0.19, 0.44], "600 K": [0.21, 0.22, 0.24, 0.47], "900 K": [0.29, 0.29, 0.31, 0.53]}, "seebeck_mass_in_electron_masses": {"300 K": [0.94, 0.95, 0.93, 0.75], "600 K": [0.92, 0.92, 0.91, 0.79], "900 K": [0.92, 0.92, 0.91, 0.84]}, "highest_power_factor_over_relaxation_time_1e10_W_per_m_K2_s": {"300 K": 22, "600 K": 39, "900 K": 49}, "doping_at_that_power_factor_per_cm3": {"300 K": 5e+19, "600 K": 1e+20, "900 K": 3e+20}, "seebeck_coefficient_at_that_power_factor_microvolt_per_K": {"300 K": 160, "600 K": 161, "900 K": 147}, "gap_of_these_bands_eV": 0.12}, "structure": {"cell": {"a": 14.898, "b": 17.192, "c": 11.474, "beta": 115.62}, "sites": [["Bi", "4i", 0.1035, 0, 0.8066], ["Sb", "4i", 0.3949, 0, 0.1879], ["Sb", "8j", 0.1004, 0.2498, 0.8055], ["Sb", "8j", 0.146, 0.375, 0.1919], ["Sb", "8j", 0.1477, 0.1257, 0.1908], ["Te", "2a", 0, 0, 0], ["Te", "2b", 0, 0.5, 0], ["Te", "4g", 0, 0.2499, 0], ["Te", "4i", 0.2198, 0, 0.6411], ["Te", "4i", 0.2852, 0, 0.3531], ["Te", "8j", 0.0341, 0.3754, 0.3547], ["Te", "8j", 0.0393, 0.1284, 0.3591], ["Te", "8j", 0.215, 0.2503, 0.6455], ["Te", "8j", 0.2491, 0.3741, -0.0004]], "relaxed_in": "r²SCAN+rVV10", "starting_structure": "an ordered model of a disordered alloy, made by putting other elements into a structure from the Materials Project or the Crystallography Open Database and relaxing it with the learned potential PET-OMat"}, "ground_state": {"method": "r²SCAN+rVV10", "program": "dft", "energy_above_hull_meV_per_atom": 0, "magnetic_order": "none"}, "notes_on_the_results": {"notes": ["The undoped crystal's own electrons and holes change the coefficient by 10 μV/K or more up to 10¹⁸ per cm³ at 300 K, up to 10¹⁹ at 600 K and up to 10²⁰ at 900 K, and the second set's often at heavier doping and lower temperature too. Those values hang on the gap, and on giving electrons and holes the same relaxation time. r²SCAN usually makes a gap too narrow. In the DFT code and without spin–orbit coupling, HSE06 gives these bands a gap of 0.48 eV.", "The bands have a gap of 0.12 eV, against a gap of 0.34 eV without spin–orbit coupling. A narrow gap or an overlap can change much with the method, and these results with it.", "Within 0.3 eV of their top, the valence bands have maxima at Γ (one valley), at a point near k = (0.39, 0, −0.53) (2 valleys, 0.02 eV lower), at a point near k = (0.2, 0.42, 0.33) (4 valleys, 0.02 eV lower), at the zone-boundary point k = (0, 1, 0) (one valley, 0.10 eV lower) and further off at other points. Here k is in the reciprocal axes of the conventional cell. Valleys with a barrier of under 15 meV between them count as one.", "The undoped values hang on the gap, and the coefficient above all on the assumption that electrons and holes have the same relaxation time. At 300, 600 and 900 K the two sets disagree even in its sign, so the bands alone don't settle it."]}, "run_times": {"this_property": ["r²SCAN single point (40 atoms, 8 k-points): 31 s on 4 vCPUs (Intel Xeon).", "r²SCAN single point (40 atoms, 36 k-points): 30 s on 16 vCPUs (AMD EPYC).", "r²SCAN single point with band energies, 4 runs (40 atoms, 3×3×3 k-mesh): from 37 s (bands at 30 k-points) to 77 s (bands at 59 k-points) on 16 vCPUs (AMD EPYC), summing to 3.2 min.", "r²SCAN+SOC single point with band energies, 13 runs (40 atoms, 18 k-points): from 3.0 min (bands at 14 k-points) to 7.5 min (bands at 54 k-points) on 16 vCPUs (AMD EPYC), summing to 79 min.", "BoltzTraP2, band interpolation and Boltzmann transport (40 atoms, 31 bands, 611 irreducible k-points): 11 s on 4 vCPUs (AMD EPYC).", "BoltzTraP2, band interpolation and search for valleys (40 atoms, 31 bands, 611 irreducible k-points): 7 s on 4 vCPUs (AMD EPYC).", "Together these used 22 vCPU-hours."]}}